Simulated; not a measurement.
{"formula": "SrZr2F11", "space_group": "Ibam", "property": "magnetic ground state among collinear orders", "method": {"name": "r²SCAN", "program": "dft", "known_error": "On oxides and halides that come out as metals without a U in our tests, it told rightly whether a magnet has a net moment or is an antiferromagnet in 25 of 44, and gave moments to 32 of 38 that have no magnetic order. Its competing phases and elements may have used any of our builds. Put on one zero, their energies agreed within 0.13 meV per atom in nine of ten, but about one magnetic run in fifty ended in another state."}, "notes": ["The moments are spins alone, and a site's is that within a sphere whose radius is about 0.4 of its atom's shortest bond.", "A label such as F1 counts that element's sites, in the structure's order.", "r²SCAN can give a metal moments that are too large, or that the real one lacks, and can choose the wrong order."], "caution": "Some of these results are doubtful; see the notes after them.", "structure": {"cell": {"a": 7.865, "b": 10.337, "c": 11.238}, "sites": [["Sr", "4a", 0, 0, 0.25], ["Zr", "8j", 0.1334, 0.3224, 0], ["F", "4d", 0.5, 0, 0], ["F", "8j", 0.1292, 0.7182, 0], ["F", "16k", 0.1036, 0.1874, 0.13], ["F", "16k", 0.241, 0.0813, 0.3728]], "relaxed_in": "r²SCAN", "starting_structure": "a calculated one from the Alexandria database"}, "values": {"magnetic_order": "ferromagnetic", "kind_of_order_is_decided_in_this_method": false, "net_moment_μB_per_formula_unit": 1.0, "magnetisation_T": 0.051, "site_moments_μB": {"F1": 0.06, "F2": 0.11, "F3": 0.13, "F4": 0.05}, "spin_polarisation_at_fermi_level_percent": -100, "whole_band_gap_of_the_insulating_spin_eV": 7.11, "list_of_orders": [{"order": "parallel spins", "energy_meV_per_magnetic_atom": 0}, {"order": "no moments", "energy_meV_per_magnetic_atom": 14.2}]}, "ground_state": {"method": "r²SCAN", "program": "dft", "energy_above_hull_meV_per_atom": 96}, "notes_on_the_results": {"notes": ["By their coarse meshes of k-points, the list's energies can be several meV off.", "The polarisation is averaged over about 0.1 eV, and is negative since it favours the minority spin.", "The magnetic order is undecided, since a rougher run with opposed spins, which are slight within the atomic spheres, ended near or below parallel spins and wasn't followed up. The values are for the lowest of the other states.", "No state is clearly lower than this one, of those found from seven collinear starts. The list's distances and energies, per magnetic atom, are from rougher runs with fewer k-points, on the structure relaxed from parallel spins. With the two compared states relaxed and with the full k-points, the best other state lies 12.9 meV per magnetic atom higher. One rougher run, whose opposed spins are slight within the atomic spheres, ended 1.2 meV per magnetic atom above parallel spins, and isn't counted among the other states. So parallel spins may lead by less or not at all. The atoms that count as magnetic here are 6/11 of the F.", "The ground state's Fermi level lies about 0.1 eV below a gap of about 6.7 eV, with 2 holes between them for every 28 atoms. It is a half-metal, with its gap in the majority spin. The crystal's carriers and moments are those of holes in its anions' p bands. A functional without exact exchange spreads such holes too far, and so can a hybrid on the same symmetric structure. A real crystal would probably trap them, on single anions or in bonds between two, and not be a magnetic metal."]}}